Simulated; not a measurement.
{"formula": "LaAg8Ga4", "space_group": "I4/mmm", "property": "plasma frequency and Fermi velocity", "method": {"name": "r²SCAN", "program": "The DFT code and BoltzTraP2 26.3.1", "known_error": "In our tests on 28 metals, its plasma frequencies missed the measured ones by 13% in the median and were mostly too high, most of all in the magnets Fe and FeSn, at 1.7 and 2.6 times the measured."}, "notes": ["BoltzTraP2 interpolated the bands from 4001 irreducible k-points. The sums over the Fermi surface are at 300 K, without spin–orbit coupling. The plasma frequency is Drude's, unscreened. All electrons are taken to have one mean free path λ, which isn't calculated. Correlations that make electrons heavier are left out."], "structure": {"cell": {"a": 9.424, "c": 5.31}, "sites": [["La", "2a", 0, 0, 0], ["Ag", "8i", 0.3506, 0, 0], ["Ag", "8j", 0.2811, 0.5, 0], ["Ga", "8f", 0.25, 0.25, 0.25]], "relaxed_in": "r²SCAN", "starting_structure": "a calculated one from the Alexandria database"}, "values": {"plasma_frequency_eV": 4.94, "rms_fermi_velocity_1e5_m_per_s": 7.18, "resistivity_times_mean_free_path_1e-16_ohm_m2": 15.5, "lowest_plasma_frequency_eV": 4.46, "highest_plasma_frequency_eV": 5.79, "resistivity_times_mean_free_path_along_best_axis_1e-16_ohm_m2": 12.2, "resistivity_times_mean_free_path_along_worst_axis_1e-16_ohm_m2": 18.0}, "ground_state": {"method": "r²SCAN", "program": "dft", "energy_above_hull_meV_per_atom": 55, "magnetic_order": "none"}, "notes_on_the_results": {"notes": ["The plasma frequency is 4.46 eV in the ab plane and 5.79 along c, with a root mean square of 4.94. On their own k-mesh, these sums have 0.33 states per eV and atom at the Fermi level.", "The resistivity times λ is 18.0 × 10⁻¹⁶ Ω m² in the ab plane and 12.2 along c, with a harmonic mean of 15.5."]}, "run_times": {"this_property": ["r²SCAN single point with band energies (13 atoms, 180 k-points, bands at 42 k-points): 31 s on 4 vCPUs (Intel Xeon).", "r²SCAN single point with band energies, 15 runs (13 atoms, 180 k-points): from 18 s (bands at 110 k-points) to 81 s (bands at 751 k-points) on 16 vCPUs, summing to 11 min.", "BoltzTraP2, band interpolation and Boltzmann transport, 5 runs (13 atoms, 6 bands): from 8 s (42 irreducible k-points) to 22 s (1,503 irreducible k-points) on 4 vCPUs (AMD EPYC), summing to 61 s.", "BoltzTraP2, band interpolation and Boltzmann transport (13 atoms, 6 bands, 4,001 irreducible k-points): 74 s on 32 vCPUs (Intel Xeon).", "Together these used 3.8 vCPU-hours."]}}